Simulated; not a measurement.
{"material": "amorphous SiO₂/largely crystalline HfO₂ with an oxide layer of 75% Mo and 25% Dy", "family": "dipole layers between amorphous silica and largely crystalline hafnia", "design": {"dopant": "Mo", "codopant": "Dy", "share": 25}, "added_cations_1e14_per_cm2": {"Dy": 1.81, "Mo": 5.44}, "method": "Learned potentials made this structure. NEP89 quenched the two films, and PET-MAD relaxed them, and then, with every mass set to 25 u, melted the middle of the stack at 5000 K, held it at 3200 K for 4.5 ps, cooled it to 1400 K in 9 ps and then to 100 K, and relaxed it. r²SCAN in our DFT code at 500 eV (PAW, Γ point, dipole correction) then relaxed it for up to 12 steps, towards 0.12 eV/Å. Atoms tagged 0 stayed where the potentials put them, and those tagged 2 moved as one body. The undoped stacks' and crystalline oxides' values were calculated beforehand in our DFT code, with the same PAW files. A threshold shift is the vacuum step of a blank, which is the same stack with a layer of HfO₂, less this stack's. The learned potential is poor for open 4f shells, so it melted Y in place of Dy, and only the DFT relaxation tells the two apart. There Dy is trivalent, with its 4f electrons held in the core, so their levels are left out of the gap.", "check_against_measurements": "This method missed its check: for six elements, differences between mean shifts were 0.32 V off, where 0.25 was allowed and predicting no change gives 0.44. That supports a large change's direction, and not its size. The other quantities are unchecked. Measured with Dy alone, in other stacks: about −0.25 V from a 1 nm cap, of which an unknown share reached the interface (Van Elshocht et al., Journal of Vacuum Science and Technology B 27, 209, 2009). No measured shift was compared for Mo.", "limits": "There is no silicon channel, gate metal or fixed charge, and the layer was put at the interface by hand. The potentials have no explicit long-range electrostatics. PET-MAD's energies favour large dipoles more than r²SCAN's do, so it probably exaggerates differences between layers. The slab's free faces can set its gap. The melt's height is fixed by an assumed volume for each oxide, which the added thickness mostly repeats.", "note": "This is one small glass. Its step scatters from glass to glass by 0.6 to 1.2 V, depending on the layer, so only the mean of many is a prediction. A state's shares are as our DFT code divides it among the atoms, and another division would give other shares.", "caution": "Some of these results are doubtful; see the notes after them.", "zero_of_the_shifts": "The blank only adds HfO₂ to HfO₂, which should shift nothing, yet its vacuum step lies 0.26 ± 0.05 V from that of the stack with no layer, for an unknown cause. So the zero of these shifts is unsure by about that much, and those from the blank were mostly more negative than the measured ones. This layer's mean shift is negative from the blank and positive from the stack with no layer, so the calculation doesn't show which way it moves a threshold.", "threshold_shift_of_all_cells_V": {"mean": -0.153, "standard_error": 0.077, "cells": 123, "mean_from_the_stack_with_no_layer": 0.105}, "r2SCAN": {"vacuum_step_hafnia_less_silica_eV": -1.846, "slab_gap_eV": 1.76, "highest_filled_state_shares": {"O": 0.95, "Si": 0.04, "Hf": 0.0, "Dy": 0.01, "Mo": 0.0}, "lowest_empty_state_shares": {"O": 0.36, "Si": 0.0, "Hf": 0.05, "Dy": 0.0, "Mo": 0.59}, "threshold_shift_V": 0.227, "largest_force_left_eV_per_angstrom": 0.109, "dopants": {"Dy": {"effective_coordination_number": 4.84, "oxygen_bond_angstrom": 2.235, "share_of_its_oxygens_on_Si": 0.42, "share_of_its_oxygens_on_Hf": 0.58}, "Mo": {"effective_coordination_number": 3.93, "oxygen_bond_angstrom": 1.789, "share_of_its_oxygens_on_Si": 0.11, "share_of_its_oxygens_on_Hf": 0.59}}, "Si_O_Si_bridges": 44, "oxygens_on_one_Si": 8, "O_O_bonds": 0}, "structure_from_the_learned_potentials": {"cell_angstrom": [10.5, 10.5, 31.0], "elements": "O O O O O O Si Si O Si Si O Si Si O O O Si O O O O O Si O Si O O O O O O Si O O Si Si Si O Si O O O O Si O O O Si O O Si Si Si O Si O O O Si O Si O O O Si O O O Si O O O Hf O Hf O O Hf O O O O O Hf Hf O O O O O O Hf O Hf O O O O Hf O O O O O O Hf Hf Hf Hf O O Hf O O O Hf Hf O O O Hf O O O Hf Hf Hf O Hf O O O Hf Hf O O Hf O O O O O Hf O O Dy O O O O Mo O Mo O O Mo O O O O Mo O O Mo Mo O O O O O O Dy", "tags": "01001011010111000000111110000110010111011001010100001110001000111111111121122112221212221211211211112221111212112222212221212222212112111211211111111111111111111111111111111", "positions_angstrom": [[6.141, 8.973, 7.65], [10.125, 2.837, 18.0], [9.391, 1.949, 9.41], [10.166, 5.298, 6.604], [0.684, 7.645, 10.223], [6.963, 2.756, 8.763], [8.336, 3.197, 9.526], [9.068, 9.819, 15.557], [1.742, 6.793, 5.832], [4.32, 8.749, 10.841], [8.683, 5.002, 7.211], [8.899, 0.369, 11.497], [7.834, 3.587, 12.653], [1.927, 9.331, 12.768], [5.403, 3.307, 6.805], [3.148, 7.397, 8.009], [1.824, 9.548, 8.334], [3.17, 6.574, 6.605], [3.683, 3.306, 8.783], [4.172, 9.455, 9.4], [5.326, 9.704, 11.644], [6.327, 3.604, 13.125], [8.968, 7.304, 11.812], [3.468, 3.529, 10.354], [4.699, 7.187, 10.6], [0.199, 6.823, 6.355], [8.494, 9.266, 6.926], [4.538, 7.1, 5.876], [6.724, 8.22, 5.355], [3.35, 2.056, 11.003], [3.022, 5.419, 13.087], [7.877, 6.436, 6.989], [0.592, 8.653, 8.92], [2.137, 4.372, 10.699], [10.077, 9.801, 9.404], [9.036, 0.417, 9.893], [0.104, 7.215, 11.699], [5.353, 0.059, 13.041], [7.638, 0.006, 9.165], [7.746, 6.352, 12.305], [3.618, 0.005, 18.467], [3.407, 5.007, 6.856], [8.854, 4.558, 8.784], [0.594, 5.729, 12.177], [5.357, 8.448, 6.294], [8.474, 5.053, 12.944], [4.016, 9.436, 6.636], [1.704, 0.43, 12.519], [8.147, 7.855, 6.144], [7.968, 3.675, 6.525], [6.979, 1.038, 6.817], [7.304, 10.127, 7.638], [2.742, 1.7, 12.479], [5.422, 5.772, 10.272], [4.094, 1.113, 13.233], [4.506, 4.257, 7.772], [0.11, 7.644, 7.757], [5.345, 5.358, 8.685], [6.775, 0.811, 13.008], [3.329, 9.028, 8.084], [9.567, 7.525, 5.377], [6.842, 2.643, 7.153], [7.967, 3.386, 11.044], [8.773, 2.399, 13.267], [2.936, 8.746, 11.668], [8.381, 0.863, 12.947], [4.687, 4.48, 10.97], [7.847, 2.269, 19.228], [6.875, 5.96, 10.961], [1.868, 4.682, 12.291], [0.595, 8.417, 12.706], [1.939, 3.074, 12.926], [10.401, 3.626, 25.643], [3.455, 9.285, 20.361], [6.962, 2.576, 21.644], [10.399, 10.316, 24.118], [5.15, 9.198, 23.83], [1.735, 8.222, 20.104], [5.152, 6.77, 21.596], [5.149, 6.476, 23.631], [5.15, 3.946, 23.821], [6.897, 3.627, 25.64], [7.973, 8.656, 15.784], [8.649, 9.201, 23.825], [5.152, 1.525, 21.488], [6.899, 5.065, 24.111], [10.402, 6.432, 25.583], [10.397, 1.183, 25.594], [5.038, 2.824, 19.908], [1.648, 9.196, 23.826], [10.436, 5.515, 21.979], [3.331, 5.34, 21.949], [1.648, 7.724, 25.215], [3.455, 0.11, 21.87], [3.47, 4.178, 20.177], [8.65, 3.951, 23.829], [6.9, 7.813, 21.98], [5.131, 8.186, 20.039], [6.555, 4.556, 18.164], [6.98, 9.15, 20.482], [5.157, 1.225, 23.634], [8.649, 6.478, 23.628], [3.396, 8.872, 25.645], [5.113, 9.192, 16.705], [4.705, 6.493, 15.505], [10.129, 8.875, 18.661], [6.743, 4.03, 20.148], [1.649, 2.477, 25.219], [8.575, 6.423, 21.505], [5.149, 7.725, 25.217], [8.816, 10.284, 20.276], [8.663, 4.762, 20.227], [10.401, 5.063, 24.111], [3.4, 6.429, 25.587], [1.654, 6.473, 23.629], [10.398, 8.873, 25.642], [3.399, 10.31, 24.117], [6.101, 7.928, 15.211], [6.898, 6.433, 25.586], [6.9, 8.874, 25.643], [8.65, 1.231, 23.634], [1.535, 1.606, 21.49], [1.651, 3.944, 23.825], [10.221, 7.997, 21.427], [3.4, 3.624, 25.642], [3.4, 5.062, 24.112], [8.648, 7.728, 25.213], [5.151, 2.479, 25.216], [3.402, 1.182, 25.586], [8.656, 1.412, 21.51], [1.645, 1.224, 23.636], [6.917, 0.083, 22.014], [1.177, 0.771, 17.092], [6.9, 10.316, 24.118], [10.464, 4.353, 19.391], [3.403, 7.856, 21.849], [5.147, 5.36, 20.195], [8.65, 2.478, 25.22], [6.884, 5.275, 21.964], [10.495, 0.154, 22.012], [6.904, 1.184, 25.594], [8.006, 3.218, 16.387], [3.279, 2.662, 21.662], [1.658, 6.646, 21.526], [3.872, 5.016, 18.034], [5.461, 0.137, 19.99], [8.606, 7.276, 17.737], [1.988, 2.714, 19.398], [5.412, 9.466, 14.205], [8.084, 7.466, 19.827], [10.024, 5.723, 18.149], [5.314, 5.244, 17.029], [2.487, 9.109, 14.3], [1.607, 8.204, 15.687], [6.657, 6.735, 16.912], [7.086, 9.44, 18.386], [0.08, 9.352, 20.242], [1.695, 5.286, 19.992], [10.313, 2.597, 21.108], [8.896, 0.508, 16.686], [9.06, 10.419, 14.078], [2.423, 1.424, 18.02], [10.443, 9.026, 15.912], [5.3, 4.018, 15.802], [8.55, 2.129, 17.523], [5.598, 10.334, 17.924], [6.227, 1.238, 17.178], [1.319, 6.579, 15.361], [3.347, 2.329, 16.948], [6.666, 6.857, 13.462], [2.481, 8.28, 17.135], [1.475, 0.18, 19.979], [4.95, 5.036, 13.788]]}, "structure_after_r2SCAN": {"cell_angstrom": [10.5, 10.5, 31.0], "elements": "O O O O O O Si Si O Si Si O Si Si O O O Si O O O O O Si O Si O O O O O O Si O O Si Si Si O Si O O O O Si O O O Si O O Si Si Si O Si O O O Si O Si O O O Si O O O Si O O O Hf O Hf O O Hf O O O O O Hf Hf O O O O O O Hf O Hf O O O O Hf O O O O O O Hf Hf Hf Hf O O Hf O O O Hf Hf O O O Hf O O O Hf Hf Hf O Hf O O O Hf Hf O O Hf O O O O O Hf O O Dy O O O O Mo O Mo O O Mo O O O O Mo O O Mo Mo O O O O O O Dy", "tags": "01001011010111000000111110000110010111011001010100001110001000111111111121122112221212221211211211112221111212112222212221212222212112111211211111111111111111111111111111111", "positions_angstrom": [[6.141, 8.973, 7.65], [10.351, 3.04, 17.948], [9.391, 1.949, 9.41], [10.166, 5.298, 6.604], [0.743, 7.659, 10.226], [6.963, 2.756, 8.763], [8.338, 3.194, 9.517], [9.173, 9.932, 15.553], [1.742, 6.793, 5.832], [4.404, 8.787, 10.845], [8.683, 5.002, 7.211], [8.89, 0.358, 11.494], [7.874, 3.58, 12.638], [1.995, 9.381, 12.79], [5.403, 3.307, 6.805], [3.148, 7.397, 8.009], [1.824, 9.548, 8.334], [3.17, 6.574, 6.605], [3.683, 3.306, 8.783], [4.172, 9.455, 9.4], [5.437, 9.79, 11.57], [6.376, 3.585, 13.131], [9.049, 7.311, 11.831], [3.53, 3.55, 10.359], [4.779, 7.222, 10.607], [0.199, 6.823, 6.355], [8.494, 9.266, 6.926], [4.538, 7.1, 5.876], [6.724, 8.22, 5.355], [3.43, 2.085, 11.017], [3.118, 5.445, 13.108], [7.877, 6.436, 6.989], [0.592, 8.653, 8.92], [2.207, 4.398, 10.727], [10.077, 9.801, 9.404], [9.035, 0.416, 9.888], [0.186, 7.235, 11.708], [5.41, 0.045, 13.025], [7.638, 0.006, 9.165], [7.819, 6.357, 12.292], [3.824, 0.196, 18.424], [3.407, 5.007, 6.856], [8.854, 4.558, 8.784], [0.687, 5.762, 12.209], [5.357, 8.448, 6.294], [8.526, 5.042, 12.921], [4.016, 9.436, 6.636], [1.78, 0.47, 12.494], [8.147, 7.855, 6.144], [7.968, 3.675, 6.525], [6.979, 1.038, 6.817], [7.304, 10.127, 7.638], [2.83, 1.731, 12.488], [5.472, 5.794, 10.265], [4.184, 1.132, 13.229], [4.506, 4.257, 7.772], [0.11, 7.644, 7.757], [5.345, 5.358, 8.685], [6.88, 0.695, 13.201], [3.329, 9.028, 8.084], [9.567, 7.525, 5.377], [6.842, 2.643, 7.153], [7.967, 3.38, 11.036], [8.823, 2.405, 13.25], [3.078, 8.778, 11.772], [8.469, 0.855, 12.969], [4.752, 4.5, 10.971], [8.1, 2.47, 19.221], [6.934, 5.975, 10.956], [1.959, 4.711, 12.319], [0.681, 8.446, 12.698], [2.036, 3.105, 12.952], [10.628, 3.946, 25.619], [3.645, 9.513, 20.366], [7.198, 2.855, 21.63], [10.626, 10.636, 24.094], [5.376, 9.518, 23.806], [1.949, 8.424, 20.098], [5.379, 7.029, 21.557], [5.375, 6.796, 23.607], [5.377, 4.266, 23.797], [7.124, 3.946, 25.617], [7.955, 8.898, 15.728], [8.876, 9.521, 23.801], [5.392, 1.772, 21.455], [7.126, 5.384, 24.087], [10.628, 6.752, 25.559], [10.624, 1.502, 25.571], [5.285, 3.067, 19.9], [1.875, 9.516, 23.802], [10.658, 5.798, 21.976], [3.561, 5.616, 21.908], [1.875, 8.044, 25.191], [3.684, 0.386, 21.846], [3.698, 4.407, 20.124], [8.877, 4.271, 23.805], [7.127, 8.092, 21.954], [5.346, 8.438, 20.017], [6.789, 4.709, 18.142], [7.204, 9.412, 20.459], [5.384, 1.545, 23.61], [8.876, 6.798, 23.604], [3.623, 9.192, 25.621], [5.306, 9.362, 16.668], [4.826, 6.544, 15.528], [10.329, 9.112, 18.698], [6.977, 4.288, 20.133], [1.876, 2.797, 25.196], [8.802, 6.691, 21.476], [5.375, 8.045, 25.194], [9.036, 10.54, 20.271], [8.899, 5.014, 20.201], [10.628, 5.382, 24.088], [3.626, 6.749, 25.563], [1.88, 6.793, 23.605], [10.624, 9.193, 25.618], [3.626, 10.63, 24.093], [6.171, 8.009, 15.18], [7.125, 6.752, 25.562], [7.126, 9.194, 25.62], [8.877, 1.551, 23.61], [1.786, 1.869, 21.442], [1.878, 4.264, 23.801], [10.438, 8.273, 21.46], [3.627, 3.943, 25.618], [3.627, 5.382, 24.088], [8.875, 8.048, 25.189], [5.378, 2.798, 25.192], [3.628, 1.501, 25.562], [8.887, 1.703, 21.466], [1.872, 1.544, 23.613], [7.135, 0.369, 21.982], [1.266, 0.784, 17.211], [7.126, 10.636, 24.095], [10.655, 4.61, 19.283], [3.63, 8.121, 21.846], [5.372, 5.61, 20.156], [8.876, 2.798, 25.196], [7.106, 5.562, 21.937], [10.717, 0.444, 21.988], [7.13, 1.504, 25.57], [8.205, 3.364, 16.381], [3.506, 2.935, 21.642], [1.886, 6.87, 21.493], [4.08, 5.074, 18.025], [5.688, 0.384, 19.947], [8.765, 7.571, 17.678], [2.282, 2.843, 19.346], [5.279, 9.359, 14.095], [8.318, 7.714, 19.804], [10.192, 5.994, 18.078], [5.52, 5.344, 17.013], [2.455, 9.24, 14.366], [1.66, 8.266, 15.741], [6.823, 6.863, 16.891], [7.3, 9.632, 18.355], [0.288, 9.606, 20.264], [1.888, 5.471, 19.964], [10.556, 2.851, 21.03], [9.083, 0.664, 16.646], [9.313, 10.485, 14.063], [2.581, 1.554, 17.941], [10.4, 8.946, 16.02], [5.516, 4.103, 15.806], [8.779, 2.287, 17.509], [5.788, 10.505, 17.888], [6.413, 1.414, 17.15], [1.49, 6.641, 15.356], [3.333, 2.408, 16.707], [6.762, 6.877, 13.462], [2.579, 8.344, 17.156], [1.726, 0.362, 19.994], [5.059, 5.082, 13.791]]}, "notes_on_the_results": {"known_limit": "Where our DFT code holds a lanthanide's 4f shell in the core, it uses pslibrary's PAW files with an added f projector. That projector was set by agreement with VASP, so a repeat in VASP isn't wholly independent. "}, "run_times": ["melt and quench of 2 cells with the learned potential PET-MAD, 64 runs (173 atoms): 3,286 to 8,444 s each on 4 vCPUs (AMD EPYC, Intel Xeon).", "r²SCAN relaxation in our DFT code, 126 runs (173 atoms): 131 to 970 s each on 16 vCPUs (AMD EPYC, Intel Xeon).", "HSE06 single point in our DFT code, 4 runs (173 atoms): 811 to 1,374 s each on 16 vCPUs (AMD EPYC, Intel Xeon)."]}